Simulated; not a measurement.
{"title": "A matched pair for the selective deposition of HfO₂: HfCp(NMe₂)₃, with Hhfac as the inhibitor, on W(110) and on SiO₂", "precursor": "HfCp(NMe₂)₃ [(cyclopentadienyl)tris(dimethylamido)hafnium]", "inhibitor": "Hhfac [hexafluoroacetylacetone (enol)]", "co-reactant": "H₂O [water]", "series": ["Selective deposition: HfCp(NMe₂)₃ [(cyclopentadienyl)tris(dimethylamido)hafnium], after each inhibitor, on two surfaces. The first is bare W(110), and the second is amorphous SiO₂ with 4.1 OH per nm²"], "method": "Plane-wave PAW DFT, on periodic slabs. Learned potentials quenched any glass and proposed the poses and paths, and r²SCAN+rVV10 refined the lowest, so it gives the structures, bond lengths and charges. The other functionals' energies are single points on those structures, with hybrids only where the slab has a gap. A lower pose or path may exist, and only a few sorts of first reaction were searched. On a layer those were up to three sorts at what is left of the surface, and one attack on the inhibitor.", "known_errors": "Such calculations failed our test of whether they predict a measured selectivity. A kinetic rule, which we fixed beforehand, turned their energies into a call of growth on one surface, on the other, or with no selectivity. It was right for 22 of 50 published cases (44%), where always saying “no selectivity” is right for 25. Of the 25 selective cases it got 6 and had 3 backwards, and it called 9 of the other 25 selective. Where all the functionals agreed it was right for 19 of 38. On 24 further cases it got 11, as does that same guess. This tests the slabs, the energies and that rule together, and says nothing of any one energy's accuracy. The simpler comparisons of rates that are given here weren't tested themselves, and neither they nor the methods' agreement should be read as a forecast of whether or where a film grows. Each surface is one small, ideal patch, which is taken to stay as it is. A rate is that of the most reactive site that was found, however scarce, so a face with few such sites can seem as reactive as one with many. Steps, grain boundaries, dirt, later reactions, the precursor's decomposition in the gas and the growth of nuclei are left out, so a ratio of first steps' rates isn't a film's selectivity. This method's transition states missed our check against measurements: r²SCAN+rVV10 put 18 of 19, mostly of small molecules on silicon and metals, lower against the gas than experiments do, and was off by 0.38 eV on average (76% of their mean size, or 3.7 decades in a rate at 250 °C), and rev-vdW-DF2 by 0.30 eV (59%). A second check judged r²SCAN+rVV10's mean errors by pass marks that we fixed beforehand. Its measurements are mostly of small molecules, and its desorptions mostly of weakly bound ones, near 200 K. The 55 free-energy barriers to desorption from metals were 22% off, mostly too high, which passes, but is no better than guessing one value for all (rev-vdW-DF2 was 30% off, mostly too low, and misses). Without Au and Ag r²SCAN+rVV10's error is 32%, which would miss. The 31 on bare oxides and graphite were 18% off, which passes (rev-vdW-DF2 was 29% off, and misses). The 20 prefactors of desorption were 1.5 decades off, mostly too high, which only just passes, but is no better than guessing one value for all. The 16 free-energy barriers to a first reaction on metals were 26% off, mostly too low, which misses (rev-vdW-DF2 was 26% off, mostly too low, and misses). The 14 free-energy barriers to a layer's decomposition on metals were 51% off, mostly too high, which misses, and is no better than guessing one value for all (rev-vdW-DF2 was 50% off, and misses). The worst was four times too high, in a perfect layer that left its fragments no free site, and 3 more layers gave no value. The 10 chances that a precursor reacts at a collision were 4.2 decades off, too high in 8, which misses, and is no better than guessing one value for all (rev-vdW-DF2 was 4.0 decades off, too high in 8, and misses). About half of those references are our estimates from the dose that saturates a face, whereas the calculation is for its best site. The 12 chances that H₂ or CH₄ reacts at a collision with a metal were 1.6 decades off, too high in 12, which passes (rev-vdW-DF2 was 1.0 decades off, too high in 10, and passes). The 43 full layers' densities were 27% off, which misses. On metals the outcome was right for 42 of 43 molecules that react on heating, and 18 of 27 that leave whole, which misses. Another 5 of its slowest cases hadn't ended. No rate was checked for a precursor of Mo, Ru or Hf, on a native oxide, or for any precursor on a layer. The SiO₂ slab isn't in its lowest form. The values here count from the slab as it was prepared, unless they say otherwise.", "definitions": "Energies are electronic ones, in eV, with no zero-point term. A binding energy, a top and a reaction energy count from the surface and the molecule apart, and are negative where they lie lower. A reaction's top is its highest saddle, or what stands in for one, and its products may lie higher still. Its barrier is that top above the whole molecule's bound state, as it's given. No barrier was searched between that state and the gas or a path's start, so the desorption barrier is taken as the binding's size. A reaction's values are those of the site where its path was followed, and its product may lie lower at another. A table of the fastest reaction's rates takes each method's own fastest at each temperature. But on a layer each reaction's way in from the gas was followed too, and gives the top where it's the harder step. A layer's loss counts from the intact layer, with any co-reactant apart. It's that of one of the better-held molecules, so a weaker one may go sooner, and the last ones later. A method that has no value for it is given r²SCAN+rVV10's in the fates. Those and the uptakes are a freshly dosed layer's, before any co-reactant. A star marks what is bound to the surface, and ·H a molecule or ligand that has taken up a hydrogen.", "rates": {"about": "Rates are by transition-state theory, from each named method's energies on r²SCAN+rVV10's structures, with a value for each temperature. The spread is the range of the methods' logarithms. rev-vdW-DF2 and optB88-vdW are close kin, so their agreement shows little. Gases are ideal, with their translation, rigid rotation, symmetry number and spin. Calculated vibrations are r²SCAN+rVV10's harmonic ones, of the whole molecule and of the surface's light atoms that it engages. A small imaginary one counts as real, and any under 50 cm⁻¹ is raised to that. Estimated vibrations come from a rule of ours, which turns a gas's rigid motions into soft vibrations and is fitted to calculated ones, so their prefactors are only typical ones. On 919 calculated states, most of them outside that fit, it misses the free energy's thermal part by 12% on average (about 13-fold in a rate at 280 °C), and by far more with bulky ligands, so it's shifted to match a like calculated state where there is one. For a bulky precursor that is bonded or reacting on an insulator's layer, that shift instead comes from fits of ours to how tightly its structure is held, made on about 4,000 calculated states. With each face left out in turn, they miss those states' thermal part by 5% on average (about threefold in a rate at 250 °C). They're less sure in the most crowded states, and at a top that is no saddle. On a conductor's layer the same fits are used, and are less sure, since they were made on insulators. They're corrected there by half of their mean miss on the clean face, for that precursor or else for others. Every site is taken to cover 0.2 nm², to match the calculated one, to ignore its neighbours and to trap each molecule that strikes it while it's empty. Desorption follows from that by detailed balance. “At once” marks a constant over kT/h, about 10¹³ s⁻¹, where this theory fails and no spread is given. A reaction's rate is how fast an unreacted site is converted for good, if that were its only reaction. A product can fall back until its by-product leaves, or until a further step uses it up, which is assumed to take a second. Only the time that a site spends unreacted is counted, so a rate can exceed that step's. A layer's group that leaves as a molecule counts as lost only once it's in the gas. An H atom that splits off an arriving molecule on a metal is assumed not to return. The rate includes the wait for a molecule, so it can't exceed the collisions, and methods that all reach that limit may still differ on the barrier. Tunnelling, other conformers and a weakly bound molecule's free gliding are left out, so the spread isn't the whole error. These are single steps on an ideal face, and not rates of growth.", "celsius": [150, 250, 350], "pressures_Pa": {"precursor": 10, "inhibitor": 100, "co-reactant": 100}}, "surfaces": {"W(110)": {"is": "bare W(110)", "work_function_eV": {"r²SCAN+rVV10": 4.99}}, "SiO₂": {"is": "amorphous SiO₂ with 4.1 OH per nm²", "note": "This is one patch of 1.5 nm² of one glass, whose sites differ from each other and from other patches'. It has strained small rings, and hollows about 5 Å deep.", "slab's_band_edges_from_the_vacuum_eV": {"r²SCAN+rVV10": {"highest_filled": -8.15, "lowest_empty": -1.93}, "HSE06-D3(BJ)": {"highest_filled": -9.09, "lowest_empty": -1.75}}}}, "precursor_on_the_clean_surfaces": {"W(110)": {"cell": "1.13 nm², 64 atoms before the gas, 3×3 k-points and 510 eV", "doubts": ["Some of these results are doubtful; see the notes after them."], "whole_molecule": {"held_by": "3 bonds between its Hf and the face's W, 7 bonds between its C and the face's W and 2 bonds between its N and the face's W", "shortest_distances_Å": {"its Hf to the face's W": 2.91, "its C to the face's W": 2.22, "its N to the face's W": 2.3}, "its_most_stretched_bond": "Hf–C, by 90%", "bader_charge_of_the_bound_molecule_e": -1.34, "binding_energy_eV": {"r²SCAN+rVV10": -4.46, "rev-vdW-DF2": -3.85, "optB88-vdW": -3.6, "spread": "0.86 eV (19%)"}, "vibrations": "calculated", "desorption": {"log10_prefactor_per_second_at_250_C": 22.3, "log10_rate_constant_per_second": {"r²SCAN+rVV10": [-31.5, -21.2, -14.2], "rev-vdW-DF2": [-24.2, -15.3, -9.3], "optB88-vdW": [-21.2, -12.9, -7.2], "spread": [10.3, 8.3, 7.0]}}}, "fastest_reaction_by_r²SCAN+rVV10_at_250_C": {"equation": "HfCp(NMe₂)₃ → C₁₁H₂₂HfN₃* + H*, by C–H scission", "doubts": ["Its top is the highest structure on the lowest way through all that DFT's search calculated, and may be no true saddle.", "Some of these results are doubtful; see the notes after them."], "sort": "scission of one of its C–H bonds", "lengths_at_its_top_Å": {"C–H, parting": 1.48}, "bader_charge_of_the_gas's_atoms_at_its_end_e": -2.16, "barrier_eV": {"r²SCAN+rVV10": 0.51, "rev-vdW-DF2": 0.52, "optB88-vdW": 0.62, "spread": "0.11 eV (22%)"}, "vibrations": "calculated", "log10_prefactor_per_second_at_250_C": 12.9, "notes_on_the_results": {"doubts": ["An approximate top stands in for its transition state, so its rate is rough.", "On its path the molecule comes near its periodic image, so the values include that contact."]}}, "log10_rate_of_the_fastest_reaction_per_site_per_second": {"r²SCAN+rVV10": [4.1, 4.1, 4.0], "rev-vdW-DF2": [4.1, 4.1, 4.0], "optB88-vdW": [4.1, 4.1, 4.0], "spread": [0.0, 0.0, 0.0]}, "other_reactions": [{"equation": "HfCp(NMe₂)₃ → Hf(C₅H₅)(NMe₂)₂* + NMe₂*", "doubts": ["Some of these results are doubtful; see the notes after them."], "notes_on_the_results": {"doubts": ["On its path the molecule comes near its periodic image, so the values include that contact.", "Its reaction energy is that of a lower form of the product, to which no way was calculated."]}}, {"equation": "HfCp(NMe₂)₃ → Hf(NMe₂)₃* + C₅H₅*", "no_result": "DFT followed it, but its top, its product or its rate was unsound, so its values are left out. As calculated it wasn't clearly faster than those that are given, though it might be."}], "notes_on_the_results": {"doubts": ["The bound molecule comes within 2.2 Å of its periodic image, so its energy includes that contact.", "The bound molecule has a bond far longer than in the gas (Hf–C, by 90%), so it's only loosely called whole. Its binding, and the barriers that count from it, are those of a molecule that has already opened or partly come apart."]}}, "SiO₂": {"cell": "1.45 nm², 101 atoms before the gas, 1×1 k-points and 540 eV", "doubts": ["Some of these results are doubtful; see the notes after them."], "whole_molecule": {"held_by": "1 hydrogen bond between its N and the face's H", "shortest_distances_Å": {"its N to the face's H": 1.6}, "its_most_stretched_bond": "Hf–N, by 5%", "bader_charge_of_the_bound_molecule_e": 0.15, "binding_energy_eV": {"r²SCAN+rVV10": -1.3, "rev-vdW-DF2": -1.15, "optB88-vdW": -1.51, "HSE06-D3(BJ)": -1.37, "ωB97M-V": -1.32, "spread": "0.36 eV (28%)"}, "vibrations": "calculated", "desorption": {"log10_prefactor_per_second_at_250_C": 20.6, "log10_rate_constant_per_second": {"r²SCAN+rVV10": [6.2, 9.0, 10.9], "rev-vdW-DF2": [8.0, 10.4, 12.0], "optB88-vdW": [3.7, 6.9, 9.1], "HSE06-D3(BJ)": [5.4, 8.3, 10.3], "ωB97M-V": [6.0, 8.8, 10.7], "spread": [4.3, 3.5, 2.9]}}}, "fastest_reaction_by_r²SCAN+rVV10_at_250_C": {"equation": "O–H* + HfCp(NMe₂)₃ → O–Hf(C₅H₅)(NMe₂)₂* + HNMe₂", "sort": "exchange of its NMe₂ with the face's O–H", "lengths_at_its_top_Å": {"O–H, parting": 1.85, "H–N, forming": 1.02, "Hf–O, forming": 2.92}, "barrier_eV": "Its top lies below the bound state that is given.", "reaction_energy_with_the_by_product_in_the_gas_eV": {"r²SCAN+rVV10": -1.74, "rev-vdW-DF2": -1.66, "optB88-vdW": -1.95, "HSE06-D3(BJ)": -1.9, "ωB97M-V": -1.85, "spread": "0.29 eV (17%)"}, "desorption_barrier_of_the_by_product_eV": {"r²SCAN+rVV10": 0.58, "rev-vdW-DF2": 0.46, "optB88-vdW": 0.57, "HSE06-D3(BJ)": 0.44, "ωB97M-V": 0.62, "spread": "0.18 eV (31%)"}, "vibrations": "calculated"}, "log10_rate_of_the_fastest_reaction_per_site_per_second": {"r²SCAN+rVV10": [4.1, 4.1, 4.0], "rev-vdW-DF2": [4.1, 4.1, 4.0], "optB88-vdW": [4.1, 4.1, 4.0], "HSE06-D3(BJ)": [4.1, 4.1, 4.0], "ωB97M-V": [4.1, 4.1, 4.0], "spread": [0.0, 0.0, 0.0]}, "other_reactions": [{"equation": "O–H* + HfCp(NMe₂)₃ → O–Hf(NMe₂)₃* + CpH", "doubts": ["Some of these results are doubtful; see the notes after them."], "r²SCAN+rVV10": {"reaction_energy_with_the_by_product_in_the_gas_eV": -0.67}, "notes_on_the_results": {"doubts": ["Another proposed path, which might be lower, came to nothing in DFT."]}}], "notes_on_the_results": {"doubts": ["One of its paths starts from a minimum at about -1.8 eV in r²SCAN+rVV10, which lies below the bound molecule but wasn't counted as whole. A molecule that settles there is held more firmly, and may face higher barriers, than is given."]}}}, "inhibitor_on_the_clean_surfaces": {"W(110)": {"cell": "1.13 nm², 64 atoms before the gas, 3×3 k-points and 570 eV", "whole_molecule": {"held_by": "2 bonds between its O and the face's W, 5 bonds between its C and the face's W and 1 bond between its F and the face's W", "shortest_distances_Å": {"its O to the face's W": 2.0, "its C to the face's W": 2.18, "its F to the face's W": 2.53}, "its_most_stretched_bond": "O–C, by 14%", "bader_charge_of_the_bound_molecule_e": -1.67, "binding_energy_eV": {"r²SCAN+rVV10": -3.76, "rev-vdW-DF2": -3.19, "optB88-vdW": -3.19, "spread": "0.57 eV (15%)"}, "vibrations": "calculated", "desorption": {"log10_prefactor_per_second_at_250_C": 20.1, "log10_rate_constant_per_second": {"r²SCAN+rVV10": [-24.6, -16.0, -10.2], "rev-vdW-DF2": [-17.8, -10.5, -5.6], "optB88-vdW": [-17.8, -10.5, -5.6], "spread": [6.8, 5.5, 4.6]}}}, "fastest_reaction_by_r²SCAN+rVV10_at_250_C": {"equation": "Hhfac → hfac* + H*, by O–H scission", "doubts": ["Some of these results are doubtful; see the notes after them."], "sort": "scission of its O–H bond", "lengths_at_its_top_Å": {"O–H, parting": 1.18}, "bader_charge_of_the_gas's_atoms_at_its_end_e": -2.72, "barrier_eV": {"r²SCAN+rVV10": 0.91, "rev-vdW-DF2": 0.89, "optB88-vdW": 0.94, "spread": "0.05 eV (5%)"}, "top_eV": {"r²SCAN+rVV10": -2.85, "rev-vdW-DF2": -2.3, "optB88-vdW": -2.25, "spread": "0.60 eV (21%)"}, "vibrations": "calculated", "log10_prefactor_per_second_at_250_C": 13.7, "notes_on_the_results": {"doubts": ["Its reaction energy is that of a lower form of the product, to which no way was calculated."]}}, "log10_rate_of_the_fastest_reaction_per_site_per_second": {"r²SCAN+rVV10": [4.5, 5.2, 5.2], "rev-vdW-DF2": [4.6, 5.2, 5.2], "optB88-vdW": [4.2, 5.1, 5.2], "spread": [0.4, 0.1, 0.0]}, "other_reactions": [{"equation": "Hhfac → C₅HF₆O₂* + H*, by C–H scission", "r²SCAN+rVV10": {"top_eV": -2.57}}]}, "SiO₂": {"cell": "1.45 nm², 101 atoms before the gas, 1×1 k-points and 570 eV", "whole_molecule": {"held_by": "1 hydrogen bond between its O and the face's H", "shortest_distances_Å": {"its O to the face's H": 1.84}, "bader_charge_of_the_bound_molecule_e": 0.0, "binding_energy_eV": {"r²SCAN+rVV10": -0.92, "rev-vdW-DF2": -0.8, "optB88-vdW": -1.08, "HSE06-D3(BJ)": -0.84, "ωB97M-V": -0.91, "spread": "0.28 eV (30%)"}, "vibrations": "calculated", "desorption": {"log10_prefactor_per_second_at_250_C": 18.2, "log10_rate_constant_per_second": {"r²SCAN+rVV10": [8.7, 10.5, 11.8], "rev-vdW-DF2": [10.1, 11.7, 12.7], "optB88-vdW": [6.8, 9.0, 10.5], "HSE06-D3(BJ)": [9.7, 11.3, 12.4], "ωB97M-V": [8.8, 10.6, 11.8], "spread": [3.3, 2.7, 2.2]}}}, "fastest_reaction_by_r²SCAN+rVV10_at_250_C": {"equation": "OH* + Hhfac → hfac* + H₂O", "sort": "condensation of its O–H with the face's O–H group", "lengths_at_its_top_Å": {"O–H, parting": 1.34, "Si–O, parting": 1.76, "H–O, forming": 1.1, "Si–O, forming": 2.14}, "barrier_eV": {"r²SCAN+rVV10": 1.14, "rev-vdW-DF2": 1.18, "optB88-vdW": 1.2, "HSE06-D3(BJ)": 1.27, "ωB97M-V": 1.27, "spread": "0.13 eV (11%)"}, "top_eV": {"r²SCAN+rVV10": 0.22, "rev-vdW-DF2": 0.39, "optB88-vdW": 0.13, "HSE06-D3(BJ)": 0.43, "ωB97M-V": 0.36, "spread": "0.30 eV (136%)"}, "reaction_energy_with_the_by_product_in_the_gas_eV": {"r²SCAN+rVV10": 0.0, "rev-vdW-DF2": 0.1, "optB88-vdW": -0.19, "HSE06-D3(BJ)": 0.01, "ωB97M-V": -0.12, "spread": "0.29 eV"}, "desorption_barrier_of_the_by_product_eV": {"r²SCAN+rVV10": 0.39, "rev-vdW-DF2": 0.31, "optB88-vdW": 0.36, "HSE06-D3(BJ)": 0.31, "ωB97M-V": 0.35, "spread": "0.08 eV (21%)"}, "vibrations": "calculated", "log10_prefactor_per_second_at_250_C": 10.7}, "log10_rate_of_the_fastest_reaction_per_site_per_second": {"r²SCAN+rVV10": [-5.2, -4.7, -4.4], "rev-vdW-DF2": [-7.2, -6.3, -5.7], "optB88-vdW": [-4.1, -3.8, -3.6], "HSE06-D3(BJ)": [-7.7, -6.8, -6.1], "ωB97M-V": [-6.9, -6.1, -5.5], "spread": [3.6, 3.0, 2.5]}, "other_reactions": [{"equation": "Hhfac → hfac* + H*, by O–H scission, opening one of the face's Si–O bonds", "r²SCAN+rVV10": {"top_eV": 0.11}, "notes_on_the_results": {"doubts": ["At 250 °C its product mostly falls back."]}}]}}, "inhibitor_layers": {"W(110)": {"form": "a layer of C₅HO₂F₆ from Hhfac, held by C–W, O–W and F–W bonds (Hhfac → C₅HO₂F₆* + ½ H₂)", "molecules_in_the_cell": 3, "molecules_per_nm2": 2.0, "height_Å": 4.3, "bonds_to_the_face": {"O–W": {"for_each_molecule": 4.0, "mean_Å": 2.13}, "C–W": {"for_each_molecule": 4.0, "mean_Å": 2.33}, "F–W": {"for_each_molecule": 1.0, "mean_Å": 2.45}}, "share_of_the_face_hidden_from_above": 0.83, "widest_opening_from_above_Å": 2.6, "widest_opening_with_one_missing_Å": 5.0, "energy_of_adding_the_first_eV": {"r²SCAN+rVV10": -4.16, "rev-vdW-DF2": -3.62, "optB88-vdW": -3.68, "spread": "0.54 eV (13%)"}, "loss_by_H₂O": {"equation": "C₅HF₆O₂* + H₂O → Hhfac + OH*", "top_eV": {"r²SCAN+rVV10": -0.49, "rev-vdW-DF2": -0.4, "optB88-vdW": -0.39, "spread": "0.10 eV (20%)"}, "note": "In r²SCAN+rVV10 its top is crossed far faster than this, and the rate is set by the escape of what leaves.", "reaction_energy_with_the_by_product_adsorbed_eV": {"r²SCAN+rVV10": -0.68, "rev-vdW-DF2": -0.55, "optB88-vdW": -0.57, "spread": "0.13 eV (19%)"}, "reaction_energy_with_the_by_product_in_the_gas_eV": {"r²SCAN+rVV10": 3.03, "rev-vdW-DF2": 2.57, "optB88-vdW": 2.67, "spread": "0.46 eV (15%)"}, "vibrations": "calculated", "log10_rate_per_molecule_per_second": {"r²SCAN+rVV10": [-29.3, -20.6, -15.8], "rev-vdW-DF2": [-22.4, -16.0, -12.0], "optB88-vdW": [-23.9, -17.0, -12.8], "spread": [6.9, 4.6, 3.8]}}}, "SiO₂": {"form": "a layer of C₅HO₂F₆ from Hhfac, held by O–Si bonds, in place of some of the face's OH (Hhfac + OH* → C₅HO₂F₆* + H₂O)", "molecules_in_the_cell": 4, "molecules_per_nm2": 2.8, "height_Å": 4.3, "bonds_to_the_face": {"O–Si": {"for_each_molecule": 1.0, "mean_Å": 1.66}}, "hydrogen_bonds": {"the face's O–H to its O": {"for_each_molecule": 0.5, "mean_Å": 1.79}}, "share_of_the_face_hidden_from_above": 0.89, "widest_opening_from_above_Å": 2.5, "widest_opening_with_one_missing_Å": 3.8, "face's_protons_left_in_the_cell": {"O–H": 2}, "energy_of_adding_the_first_eV": {"r²SCAN+rVV10": 0.0, "rev-vdW-DF2": 0.1, "optB88-vdW": -0.19, "HSE06-D3(BJ)": 0.01, "ωB97M-V": -0.12, "spread": "0.29 eV"}, "notes_on_the_results": {"doubts": ["By r²SCAN+rVV10 this form wouldn't be taken up in 100 s at 100 Pa and then stay for a second, between 100 and 300 °C, so the layer may not form.", "At 200 °C, with the inhibitor at 100 Pa and what it gives off at 0.1 Pa, this layer's free energy is about 0.9 eV a cell above that of a layer of 1 molecule, by r²SCAN+rVV10 and a lone molecule's thermal terms. So it would fill only with more of the inhibitor, or less of that gas."]}}}, "precursor_on_a_full_layer": {"W(110)": {"cell": "1.48 nm², with 126 atoms in the slab and its layer, 2×2 k-points and a cutoff of 570 eV", "not_searched": ["No further reaction was searched, since in the learned potential the precursor reacts freely with the face itself."], "whole_molecule": {"held_by": "no bond or hydrogen bond, going by distances", "shortest_distances_Å": {"its H to the face's W": 2.4}, "height_of_its_Hf_above_the_undisturbed_layer's_highest_heavy_atom_Å": 2.0, "bader_charge_of_the_bound_molecule_e": 0.25, "binding_energy_eV": {"r²SCAN+rVV10": -1.06, "rev-vdW-DF2": -0.82, "optB88-vdW": -1.17, "spread": "0.35 eV (33%)"}, "vibrations": "estimated", "desorption": {"log10_prefactor_per_second_at_250_C": 19.1, "log10_rate_constant_per_second": {"r²SCAN+rVV10": [7.8, 10.0, 11.4], "rev-vdW-DF2": [10.7, 12.3, "at once"], "optB88-vdW": [6.5, 8.9, 10.5], "spread": [4.2, 3.4, null]}}}, "fastest_reaction_by_r²SCAN+rVV10_at_250_C": {"equation": "HfCp(NMe₂)₃ → C₁₁H₂₂HfN₃* + H*, by C–H scission", "doubts": ["Some of these results are doubtful; see the notes after them."], "sort": "scission of one of its C–H bonds", "lengths_at_its_top_Å": {"C–H, parting": 1.6}, "barrier_eV": {"r²SCAN+rVV10": 0.5, "rev-vdW-DF2": 0.55, "optB88-vdW": 0.61, "spread": "0.11 eV (22%)"}, "top_eV": {"r²SCAN+rVV10": -0.56, "rev-vdW-DF2": -0.27, "optB88-vdW": -0.57, "spread": "0.30 eV (54%)"}, "reaction_energy_eV": {"r²SCAN+rVV10": -1.54, "rev-vdW-DF2": -1.33, "optB88-vdW": -1.66, "spread": "0.33 eV (21%)"}, "vibrations": "estimated", "log10_prefactor_per_second_at_250_C": 11.5, "notes_on_the_results": {"doubts": ["By r²SCAN+rVV10 at 250 °C its H could return within a second, so its rate holds only if that H is carried off.", "Its product has a HfC₁₁H₂₂N₃ with no bond to the face or the layer. Whether that would stay wasn't calculated."]}}, "log10_rate_of_the_fastest_reaction_per_site_per_second": {"r²SCAN+rVV10": [3.9, 2.6, 1.6], "rev-vdW-DF2": [0.7, -0.2, -0.8], "optB88-vdW": [3.9, 2.7, 1.7], "spread": [3.2, 2.9, 2.5]}}, "SiO₂": "It wasn't calculated, since this layer isn't shown to stay at any of these temperatures, by any of the methods."}, "precursor_on_a_layer_with_one_molecule_missing": {"W(110)": {"cell": "1.48 nm², with 112 atoms in the slab and its layer, 2×2 k-points and a cutoff of 570 eV", "not_searched": ["No further reaction was searched, since in the learned potential the precursor reacts freely with the face itself."], "whole_molecule": {"held_by": "bonding of its C to the face's W", "shortest_distances_Å": {"its C to the face's W": 2.13}, "height_of_its_Hf_above_the_undisturbed_layer's_highest_heavy_atom_Å": 0.0, "bader_charge_of_the_bound_molecule_e": -0.84, "binding_energy_eV": {"r²SCAN+rVV10": -2.76, "rev-vdW-DF2": -2.33, "optB88-vdW": -2.39, "spread": "0.43 eV (16%)"}, "vibrations": "estimated", "desorption": {"log10_prefactor_per_second_at_250_C": 21.2, "log10_rate_constant_per_second": {"r²SCAN+rVV10": [-12.0, -5.7, -1.4], "rev-vdW-DF2": [-6.9, -1.5, 2.1], "optB88-vdW": [-7.7, -2.1, 1.6], "spread": [5.1, 4.2, 3.5]}}}, "fastest_reaction_by_r²SCAN+rVV10_at_250_C": {"equation": "HfCp(NMe₂)₃ → C₁₁H₂₂HfN₃* + H*, by C–H scission", "doubts": ["Some of these results are doubtful; see the notes after them."], "sort": "scission of one of its C–H bonds", "lengths_at_its_top_Å": {"C–H, parting": 1.56}, "barrier_eV": {"r²SCAN+rVV10": 1.08, "rev-vdW-DF2": 1.1, "optB88-vdW": 1.16, "spread": "0.08 eV (7%)"}, "top_eV": {"r²SCAN+rVV10": -1.68, "rev-vdW-DF2": -1.23, "optB88-vdW": -1.23, "spread": "0.45 eV (27%)"}, "reaction_energy_eV": {"r²SCAN+rVV10": -3.11, "rev-vdW-DF2": -2.48, "optB88-vdW": -2.54, "spread": "0.63 eV (20%)"}, "vibrations": "estimated", "log10_prefactor_per_second_at_250_C": 13.2, "notes_on_the_results": {"doubts": ["Its saddle wasn't followed down to the reactants and the products."]}}, "log10_rate_of_the_fastest_reaction_per_site_per_second": {"r²SCAN+rVV10": [1.0, 3.2, 4.0], "rev-vdW-DF2": [0.7, 3.1, 4.0], "optB88-vdW": [0.0, 2.5, 3.8], "spread": [1.0, 0.7, 0.2]}}, "SiO₂": "It wasn't calculated, since this layer isn't shown to stay at any of these temperatures, by any of the methods."}, "comparison": {"about": "These are calculated steps on ideal slabs, and no forecast of whether or where a film grows, even where the methods agree. A rule that we built on such steps called 22 of 50 published cases of selective deposition rightly (44%), where always saying “no selectivity” gets 25. What follows comes from the same states as the rates above. The precursor's uptake is how often an empty site gains it for at least a second. Where the bound molecule stays that long, every collision is assumed to count, less any that a calculated saddle before that state turns back. Otherwise it's the collisions times the chance of its likeliest reaction that leaves its central atom there. It has a range where a product can fall back or carry that atom off, or where the whole molecule, if it ignored its neighbours, would fill most sites but leaves within a second, as the further step that uses that state up takes a second or no time. Where r²SCAN+rVV10 has a by-product leave within that second, its calculated exit is the further step, and gives no range. By our own criterion the inhibitor stays where a lone molecule takes the layer's form within 100 s at 100 Pa, and then can't return to the gas within a second. A form that loses an H to a metal, or an acidic one to a bare metallic nitride's N or a metal's adsorbed O (whose hop to the metal is assumed), stays instead unless it's over 0.2 eV uphill in free energy, with that H adsorbed or gone as H₂ at 0.1 Pa, and always where we lack the H's energy. The layer is then taken to be complete, unless heat removes one of its molecules, or takes one over the top of a scission on a metal (other than a β hydrogen's), within a second, which may only thin it, and the precursor then has no rate. Nor has it where a form that wouldn't last crosses such a top, or loses one of two fragments other than H, sooner than it returns to the gas. Otherwise, where no form stays the surface is taken to be clean, though a few molecules may still break there, and where only another form does, whose layer wasn't calculated, the precursor has no rate. A layer is full by our own cut-off on what a further molecule gains, and a missing molecule's site is as it was before the inhibitor came. Further bonds, cross-links and reactions of a molecule's leftover ligands are left out, and only a few sorts of loss were searched. A form that has given off a by-product is assumed not to return, though on a hydroxylated oxide it might, by taking a neighbouring OH's proton.", "the_inhibitor's_fate": {"W(110)": {"note": "These leave out its decomposition, which has no calculated rate.", "r²SCAN+rVV10": ["stays unless it decomposes", "stays unless it decomposes", "stays unless it decomposes"], "rev-vdW-DF2": ["stays unless it decomposes", "stays unless it decomposes", "stays unless it decomposes"], "optB88-vdW": ["stays unless it decomposes", "stays unless it decomposes", "stays unless it decomposes"]}, "SiO₂": {"r²SCAN+rVV10": ["reacts too slowly to stay", "reacts too slowly to stay", "reacts too slowly to stay"], "rev-vdW-DF2": ["reacts too slowly to stay", "reacts too slowly to stay", "reacts too slowly to stay"], "optB88-vdW": ["reacts too slowly to stay", "reacts too slowly to stay", "reacts too slowly to stay"], "HSE06-D3(BJ)": ["reacts too slowly to stay", "reacts too slowly to stay", "reacts too slowly to stay"], "ωB97M-V": ["reacts too slowly to stay", "reacts too slowly to stay", "reacts too slowly to stay"]}}, "log10_of_the_precursor's_uptake_on_W(110)_over_that_on_SiO₂": {"without the inhibitor": {"r²SCAN+rVV10": [0.0, 0.0, 0.0], "rev-vdW-DF2": [0.0, 0.0, 0.0], "optB88-vdW": [0.0, 0.0, 0.0], "spread": [0.0, 0.0, 0.0]}}, "at_250_C": {"the inhibitor": "By r²SCAN+rVV10, on W(110) the inhibitor stays unless it decomposes, and on SiO₂ it reacts too slowly to stay. On W(110) one more molecule would still lower the free energy, by about 1.2 eV, so a real layer is probably denser, and may block better. On W(110) no rate is given for the layer's loss by heat. On SiO₂ the inhibitor would react in about 10^4.7 s, so a longer dose or a slightly lower barrier would leave some of it.", "without the inhibitor": "By r²SCAN+rVV10, on W(110) the precursor binds by 4.5 eV and stays, and is assumed to be taken up at every collision, which is an upper limit, as any barrier on its way in is left out. On W(110) its bound state already has a bond far longer than in the gas, and so is partly reacted. On SiO₂ the precursor is taken up by reacting (O–H* + HfCp(NMe₂)₃ → O–Hf(C₅H₅)(NMe₂)₂* + HNMe₂), at about 10^4 s⁻¹. Its calculated uptake is within tenfold on the two by all 3 methods. It's over 1 s⁻¹ on both by all 3 methods."}}, "run_times": {"about": "Measured hours of all the calculations that this pair draws on, most of which other records share. A card is a GPU.", "programs": ["dft", "dft", "PET-MAD-S 1.6.0", "dft-python", "simple-dftd3 1.7"], "r²SCAN+rVV10": {"core_hours": 1798.74, "card_hours": 0.39}, "rev-vdW-DF2": {"core_hours": 136.83}, "optB88-vdW": {"core_hours": 148.74}, "HSE06-D3(BJ)": {"core_hours": 2.56, "card_hours": 0.17}, "ωB97M-V": {"core_hours": 16.62, "card_hours": 0.37}, "searches, and other runs": {"core_hours": 427.24, "card_hours": 0.27}}}